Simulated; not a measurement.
{"formula": "Sr2B5O9(OH)·H2O", "space_group": "P1", "property": "point defect", "of": {"defect": "interstitial B"}, "method": {"name": "r²SCAN supercell at one k-point, searched from several starting structures in PBEsol, corrected for its size, and set against HSE06's band edges", "program": "VASP 6.6.1, with our DFT code for the band edges and the permittivity, and pydefect 0.10.1 for the correction"}, "notes": ["Charges from +3 to −1 were calculated, in a supercell of 126 atoms whose images lie 11.2 Å apart. There, at one mean-value k-point, away from Γ, VASP relaxed ten defect structures with PBEsol, and then, with r²SCAN, the best at each charge that the defect held. A relaxation stops, often at its first step in the second functional, once it is predicted to gain under 4 meV more in the first or 8 meV in the second, and that gain is counted. One that runs out of steps may have up to 50 meV left. The size correction (after Kumagai and Oba) uses a static permittivity of 6.6 to 8.7 by axis.", "Each charge's spin was chosen at a k-point that splits degenerate levels, and in PBEsol unless another came close there, so a higher one may be the true one. Only its likeliest places were calculated, so a lower one may have been missed. Only the nearest neighbours are listed, so longer bonds may be left out.", "The remaining notes are on the crystal's structure and ground state.", "The gap in r²SCAN is typically 20 to 30% too narrow, by our tests."], "caution": "Some of these results are doubtful; see the notes after them.", "values": {"stable_charges": null, "transition_levels": null, "formation_energy_with_fermi_level_at_valence_band_top_eV": null, "formation_energy_with_fermi_level_in_mid_gap_eV": null}, "structure": {"cell": {"a": 6.495, "b": 6.512, "c": 11.329, "alpha": 88.33, "beta": 86.12, "gamma": 61.37}, "sites": [["Sr", "1a", 0, 0, 0], ["Sr", "1a", 0.0033, 0.813, 0.4759], ["Sr", "1a", 0.4132, 0.9532, 0.6879], ["Sr", "1a", 0.4126, 0.4544, 0.1946], ["H", "1a", 0.925, 0.6468, 0.7259], ["H", "1a", 0.9633, 0.2597, 0.2273], ["H", "1a", 0.8685, 0.2076, 0.7617], ["H", "1a", 0.8976, 0.7481, 0.2353], ["H", "1a", 0.9232, 0.9395, 0.7349], ["H", "1a", 0.9198, 1.0316, 0.233], ["B", "1a", 0.3119, 0.3432, 0.9563], ["B", "1a", 0.353, 0.1617, 0.4163], ["B", "1a", 0.4028, 0.4138, 0.7477], ["B", "1a", 0.4158, 0.9181, 0.2393], ["B", "1a", 0.4949, 0.6029, 0.9089], ["B", "1a", 0.493, 0.4109, 0.5218], ["B", "1a", 0.5301, 0.9153, 0.0144], ["B", "1a", 0.5754, 0.7247, 0.4329], ["B", "1a", 0.8715, 0.5236, 0.9949], ["B", "1a", 0.9055, 0.3313, 0.4746], ["O", "1a", 0.0163, 0.7919, 0.2487], ["O", "1a", 0.0963, 0.3571, 0.0148], ["O", "1a", 0.1381, 0.1691, 0.4789], ["O", "1a", 0.3097, 0.3139, 0.8276], ["O", "1a", 0.3185, 0.5623, 0.9772], ["O", "1a", 0.3363, 0.1367, 0.2852], ["O", "1a", 0.3727, 0.372, 0.4266], ["O", "1a", 0.3987, 0.3584, 0.6333], ["O", "1a", 0.4004, 0.881, 0.1228], ["O", "1a", 0.4413, 0.8475, 0.9156], ["O", "1a", 0.441, 0.6571, 0.5192], ["O", "1a", 0.497, 0.5499, 0.7811], ["O", "1a", 0.5033, 0.7252, 0.3109], ["O", "1a", 0.5109, 0.1457, 0.0079], ["O", "1a", 0.5511, 0.9525, 0.4603], ["O", "1a", 0.7306, 0.4449, 0.9512], ["O", "1a", 0.7499, 0.2541, 0.5118], ["O", "1a", 0.7867, 0.7529, 0.0234], ["O", "1a", 0.8305, 0.5535, 0.4344], ["O", "1a", 0.8507, 0.2111, 0.2076], ["O", "1a", 0.8512, 0.7934, 0.6846], ["O", "1a", 0.9887, 0.0471, 0.7706]], "relaxed_in": "r²SCAN", "starting_structure": "a measured one from the Crystallography Open Database"}, "ground_state": {"method": "r²SCAN", "program": "our DFT code", "energy_above_hull_meV_per_atom": 0, "magnetic_order": "none"}, "notes_on_the_results": {"notes": ["The band edges are HSE06's, by our DFT code, 7.0 eV apart. Aligned by the mean electrostatic potential, HSE06's valence-band top lies 0.86 eV below r²SCAN's, and its conduction-band bottom 0.36 eV above r²SCAN's, whose gap is 5.73 eV with the supercell's settings. Unless it is said below, a deep level stays put while those edges move, so its depth changes by that edge's shift.", "The defect's levels aren't settled, since at a charge of +2 and −1 a run didn't finish or didn't settle.", "The study goes on without counting those runs of the defect, so none of the numbers below is settled. As the Fermi level rises through the gap, the defect's charge goes from +3 to 0, then −1. (+3/0) lies 3.11 eV above the valence-band top and 3.85 eV below the conduction-band bottom. It takes more than one electron at once (negative U), and there the charge +2 lies 0.54 eV higher and +1 lies 2.45 eV higher. (0/−1) lies 4.49 eV above the valence-band top and 2.47 eV below the conduction-band bottom.", "At a charge of +3, it has 3 O at 1.35 to 1.42 Å, and 2 O atoms have moved 1.0 to 1.3 Å towards it. At a charge of 0, with one unpaired electron and 42% of the atoms' spin on one B, it has 1 H at 1.20 Å and 2 O at 1.45 Å, and one H atom has moved 1.4 Å off its site. At a charge of −1, it has 1 H at 1.22 Å and 1 B at 1.78 Å, and one H atom has moved 1.3 Å off its site.", "Formation energy, not settled: 5.35 eV with the Fermi level in mid-gap (−3.97 eV at the valence-band top and 2.89 eV at the conduction-band bottom), under the conditions of growth that favour the defect most, with a chemical potential, counted from the element at 0 K, of −3.88 eV for B, in equilibrium with H₂ gas at 1000 K and 1 bar, solid Sr₂B₅O₉(OH) from the Materials Project and solid SrB₄O₇ from the Materials Project. Under the conditions that favour it least, it costs 1.21 eV more. Where the energy is below zero, the defect would form until it had moved the Fermi level.", "At a charge of −1 the defect can capture a hole from the valence-band top, which frees 4.49 eV. Its luminescence isn't settled, since its levels aren't, so these numbers are only for information. The atoms then move, by 3.9 amu^½ Å in mass-weighted distance, and give 2.11 eV to phonons, so the emission peaks at 2.37 eV. Of that relaxation, 0.43 eV is the correction for the cell's size, mostly for the ions' polarisation beyond it. The motion and its forces are only those within the cell. By the forces that set off that motion, the phonons' mean energy is 103 meV, and so the Huang–Rhys factor is 20. That makes the band 1.10 eV wide at half its height in the cold, and 1.12 eV at 300 K. The two states' parabolas cross 0.67 eV up, which is the classical barrier to capture without light. Any error in HSE06's gap passes into these energies.", "At a charge of +2 and −1 at least one starting structure didn't settle, or rearranged the whole cell, and is left out.", "Another form of this crystal is 4 meV per atom lower, so this one may be unstable to a distortion that this supercell can't hold."], "on_the_method": {"known_error": "This sort of defect wasn't checked systematically, but donors' levels deeper than 0.1 eV were 0.4 eV from measured ones on average, and anion vacancies' 0.6 eV; formation energies were 0.5 eV off for Schottky and Frenkel pairs, nearly all in halides, and a like calculation of neutral oxygen vacancies was 0.8 eV off."}}, "run_times": {"this_property": ["Our DFT code, r²SCAN single point (42 atoms, 24 k-points): 6 s on 16 vCPUs (AMD EPYC).", "Our DFT code, HSE06 single point with band energies (42 atoms, 18 k-points, bands at 2 k-points): 2.1 min on 16 vCPUs (AMD EPYC).", "Our DFT code, r²SCAN single point with band energies (42 atoms, 60 k-points, bands at 4 k-points): 10 s on 16 vCPUs (AMD EPYC).", "Our DFT code, r²SCAN DFPT Γ-point phonons, permittivity and Born charges with their ground state (42 atoms, 24 k-points, further k-points of its own for the field's response): 2.0 min on 16 vCPUs (AMD EPYC).", "pydefect, finite-size charge corrections, 13 runs: 2 to 3 s each on 4 vCPUs (AMD EPYC), summing to 29 s.", "Its runs, timed or not, include those on the perfect crystal, and any on an element, but not those behind its hull of competing phases."]}}